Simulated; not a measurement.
{"formula": "LaMgPd4Zn2", "space_group": "R-3m", "property": "relaxed structure and formation energy", "method": {"name": "r²SCAN", "program": "dft", "known_error": "On alloys and other crystals with few anions or none in our tests, it missed measured formation enthalpies by 0.05 eV per atom and volumes by 1.5% on average. Its competing phases and elements may have used any of our builds. Put on one zero, their energies agreed within 0.13 meV per atom in nine of ten, but about one magnetic run in fifty ended in another state."}, "notes": ["A learned potential took the relaxation's first steps, and DFT finished it. No distortion of lower symmetry was looked for, except any that an order of spins or orbitals brings, so the crystal may be unstable against one.", "The hull is built from a list of measured and predicted phases of these elements, in the same method. Most of those were relaxed by a learned potential and then loosely by DFT, which in a few left the potential's cell as it was.", "In our tests the cohesive energies of 22 transition metals missed by 0.4 eV per atom on average, and a compound carries its elements' errors in proportion.", "The states at the Fermi level are averaged over about 0.1 eV.", "A label such as Pd1 counts that element's sites, in the structure's order.", "Our list of phases has no other structure of this formula, so none was compared."], "structure": {"cell": {"a": 4.327, "c": 26.119}, "sites": [["La", "3a", 0, 0, 0], ["Mg", "3b", 0, 0, 0.5], ["Pd", "6c", 0, 0, 0.129], ["Pd", "6c", 0, 0, 0.4015], ["Zn", "6c", 0, 0, 0.2357]], "relaxed_in": "r²SCAN", "before_relaxation": {"source": "a calculated one from the Alexandria database", "space_group": "R-3m", "cell": {"a": 4.402, "c": 25.756}, "sites": [["La", "3a", 0, 0, 0], ["Mg", "3b", 0, 0, 0.5], ["Pd", "6c", 0, 0, 0.1279], ["Pd", "6c", 0, 0, 0.3995], ["Zn", "6c", 0, 0, 0.2369]]}}, "values": {"formation_energy_eV_per_atom": -0.667, "energy_above_hull_meV_per_atom": 63, "cohesive_energy_eV_per_atom": 3.79, "band_gap_eV": 0.0, "states_at_fermi_level_per_eV_per_atom": 0.47, "unenhanced_sommerfeld_coefficient_mJ_per_K2_per_mol_of_atoms": 1.11, "density_g_per_cm3": 8.46, "volume_Å3_per_atom": 17.65, "magnetic_order": "none", "dimensions_of_bonding": 3, "is_polar": false, "nearest_neighbours_Å": {"Mg–Pd": 2.57, "Pd–Zn": 2.61, "La–Pd": 3.07}, "neighbours": {"La": "8 Pd (6 at 3.07 and 2 at 3.37 Å)", "Mg": "8 Pd (2 at 2.57 and 6 at 2.68 Å) and 6 Zn at 3.08 Å", "Pd1": "4 Zn (3 at 2.63 and 1 at 2.79 Å), 3 Mg at 2.68 Å, 6 Pd (3 at 2.96 and 3 at 3.18 Å) and 1 La at 3.37 Å", "Pd2": "1 Mg at 2.57 Å, 3 Zn at 2.61 Å, 3 Pd at 2.96 Å and 3 La at 3.07 Å", "Zn": "7 Pd (3 at 2.61, 3 at 2.63 and 1 at 2.79 Å) and 3 Mg at 3.08 Å"}, "shortest_distances_of_other_pairs_Å": {"La–Zn": 3.57}, "lowest_mixture_of_other_formulas": [{"formula": "LaPd3Zn2", "space_group": "P6/mmm", "share_of_atoms": 0.75, "formation_energy_eV_per_atom": -0.733, "structure_is_by_analogy": true}, {"formula": "MgPd", "space_group": "Pm-3m", "share_of_atoms": 0.25, "formation_energy_eV_per_atom": -0.717, "structure_is_from": "the Materials Project"}], "energy_above_that_mixture_meV_per_atom": 63}, "notes_on_the_results": {"notes": ["The formation energy is relative to double hcp La, hcp Mg, fcc Pd (ferromagnetic in r²SCAN, unlike the real metal; the moments lower that metal by about 10 meV per Pd atom) and hcp Zn.", "No lower state came from starting with parallel spins."]}, "run_times": {"relaxation_and_ground_state": ["The learned potential PET-MAD, first guess at the structure, which DFT may not use (8 atoms): 11 s on 4 vCPUs (AMD EPYC).", "r²SCAN single point, 5 runs (8 atoms): from 8 s (256 k-points, light settings) to 16 s (722 k-points) on 4 vCPUs, summing to 64 s.", "r²SCAN relaxation (8 atoms, 338 k-points, 5 steps): 8 s on 16 vCPUs (AMD EPYC).", "r²SCAN single point with band energies (8 atoms, 392 k-points, bands at 156 k-points): 10 s on 16 vCPUs (AMD EPYC).", "Together these used 9.8 vCPU-minutes."]}}